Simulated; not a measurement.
{"formula": "CeGdH2Cl4", "space_group": "P-6m2", "property": "band gap", "method": {"name": "HSE06, without phonons or spin–orbit coupling", "program": "dft", "known_error": "We have no test on such magnets, and in our tests on 44 magnetic insulators of 3d metals HSE06 missed the measured gap by 0.7 eV on average."}, "notes": ["Whether the gap is direct is judged in the zone of the magnetic cell, which is 4 times as large as the crystal's primitive cell and folds its bands.", "HSE06 with spin–orbit coupling isn't set up here for magnets.", "Spin–orbit coupling, which is left out, splits a partly filled f shell, and may change this gap markedly.", "The remaining notes are on the crystal's structure and ground state.", "r²SCAN leaves the 4f electron of trivalent Ce at the Fermi level, which can make an insulator a metal. A partly filled 4f shell has several states in r²SCAN, and a calculation can end in one that is up to 0.1 eV per atom above the lowest.", "r²SCAN+rVV10 can choose the wrong magnetic order, or give one to a crystal that really has none."], "structure": {"cell": {"a": 3.876, "c": 12.907}, "sites": [["Ce", "1a", 0, 0, 0], ["Gd", "1b", 0, 0, 0.5], ["H", "1c", "1/3", "2/3", 0], ["H", "1f", "2/3", "1/3", 0.5], ["Cl", "2h", "1/3", "2/3", 0.3661], ["Cl", "2i", "2/3", "1/3", 0.14]], "relaxed_in": "r²SCAN+rVV10", "starting_structure": "a calculated one from the Open Quantum Materials Database"}, "values": {"band_gap_eV": 4.19, "gap_type": "indirect, but nearly direct", "least_direct_gap_eV": 4.21, "band_gap_with_spin_orbit_eV": null}, "ground_state": {"method": "r²SCAN+rVV10", "program": "dft", "energy_above_hull_meV_per_atom": 14, "band_gap_eV": 0.86, "magnetic_order": "antiferromagnetic"}, "run_times": {"this_property": ["HSE06 single point with band energies (32 atoms, 12 k-points, bands at 7 k-points, spin-polarised): 34 min on 32 vCPUs (AMD EPYC)."]}}